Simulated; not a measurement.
{"formula": "TlNiRu2O8", "space_group": "C2/m", "property": "Bader charges", "method": {"name": "r²SCAN+U (U = 2.4 eV on Ni), with Bader's analysis of the density", "program": "our DFT code", "known_error": "In our tests on over 100 crystals, our DFT code's and VASP's mean charges of an element differed by 0.01 e in the median, and by about 0.3 e at most, in perchlorates, where our DFT code's match a calculation with all the electrons."}, "notes": ["Sites are numbered by element in the order of the structure's list, and are given only where an element's atoms differ by 0.05 e or more.", "A Bader charge is not an oxidation state: in a salt it's usually smaller, and in an alloy it also counts how the atoms share the space.", "Our own script averages the atoms' charges, and gives any maximum of the density on a bond between two like atoms of a non-metal or metalloid to those atoms.", "Electrons between the atoms, as in an electride, count as an atom's unless the density has a maximum there.", "The values leave out spin–orbit coupling.", "The remaining notes are on the crystal's structure and ground state.", "The magnetic orders were compared without spin–orbit coupling, which is strong on Ru, and can change which is lowest.", "r²SCAN+U can choose the wrong magnetic order, or give one to a crystal that really has none."], "caution": "The crystal's structure or ground state is in some doubt; see the notes after the results.", "structure": {"cell": {"a": 8.34, "b": 5.746, "c": 7.819, "beta": 97.15}, "sites": [["Tl", "2a", 0, 0, 0], ["Ni", "2c", 0, 0, 0.5], ["Ru", "4i", 0.3884, 0, 0.7043], ["O", "4i", 0.2388, 0, 0.526], ["O", "4i", 0.3171, 0, 0.9025], ["O", "8j", -0.0026, 0.2446, 0.3103]], "relaxed_in": "r²SCAN+U (U = 2.4 eV on Ni)", "starting_structure": "a calculated one from the Alexandria database"}, "values": {"mean_charges_e": {"Tl": 0.92, "Ni": 1.43, "Ru": 2.19, "O": -0.84}, "charges_of_unlike_sites_e": {"O1": -0.81, "O2": -0.79, "O3": -0.88}, "mean_basin_volumes_Å3": {"Tl": 27.8, "Ni": 8.4, "Ru": 12.2, "O": 15.4}}, "ground_state": {"method": "r²SCAN+U", "program": "our DFT code", "energy_above_hull_meV_per_atom": 115, "magnetic_order": "ferrimagnetic"}, "notes_on_the_results": {"notes": ["The remaining notes are on the crystal's structure and ground state.", "The crystal comes out as a metal with its U, which suits insulators: a U favours moments, and an order of charges or orbitals that would open a gap can be missed."]}, "run_times": {"this_property": ["Our DFT code, r²SCAN+U single point with Bader charges (12 atoms, 512 k-points, spin-polarised): 1.9 min on 16 vCPUs (Intel Xeon)."]}}